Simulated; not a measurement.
{"formula": "Sc3Te", "space_group": "Cmcm", "property": "magnetic moments under pressure", "method": {"name": "r²SCAN, from cells of slightly less and more volume with the shape and atoms relaxed, at 0 K", "program": "dft", "known_error": "In our tests of r²SCAN on three strongly magnetic metals, the net moment's fall with pressure was within 12% of the measured one in two of them, but three times too small in YFe₂, and in 29 crystals whose d ln m/d ln V was 1 or more, another meta-GGA found no magnetic order in half, and typically differed by a factor of two in the rest."}, "notes": ["Those differ slightly, which adds to the error of any difference between the runs, and can by itself fail a check.", "The values leave out spin–orbit coupling."], "caution": "The crystal's structure or ground state is in some doubt; see the notes after the results.", "values": {"log_moment_slope_with_log_volume": 0.15, "hydrostatic_bulk_modulus_GPa": 69.3}, "structure": {"cell": {"a": 3.765, "b": 11.273, "c": 8.951}, "sites": [["Sc", "4c", 0, 0.055, 0.25], ["Sc", "8f", 0, 0.3661, 0.0369], ["Te", "4c", 0, 0.7651, 0.25]], "relaxed_in": "r²SCAN", "starting_structure": "a calculated one from the Alexandria database"}, "ground_state": {"method": "r²SCAN", "program": "dft", "energy_above_hull_meV_per_atom": 20, "magnetic_order": "ferromagnetic", "kind_of_order_is_decided_in_this_method": false}, "notes_on_the_results": {"notes": ["With 2% less and more volume (steps of 0.02 in ln V), and the shape and atoms relaxed, in the same magnetic order, the pressure changes by +1.44 and −1.33 GPa, which is a bulk modulus of 69.3 GPa. Each 1% of volume changes a by 0.36%, b by 0.36% and c by 0.28%.", "The integral of the spin density's size, which is 0.27 μB per atom, changes by −0.33% when squeezed and by +0.26% when stretched, so d ln m/d ln V is 0.15. The net moment changes by −0.001 and 0.000 μB per formula unit.", "The remaining notes are on the crystal's structure and ground state.", "The magnetic order is undecided, since the lowest states are too close to rank with confidence. DFT often gives a metal weak moments that the real one lacks, so this one's may not be real."]}, "run_times": {"this_property": ["r²SCAN relaxation in a fixed cell, 5 runs (8 atoms, 450 k-points, spin-polarised): from 29 s (3 steps) to 45 s (4 steps) on 16 vCPUs (AMD EPYC), summing to 2.8 min.", "r²SCAN relaxation in a fixed cell (8 atoms, 450 k-points, spin-polarised, 3 steps): 78 s on 16 vCPUs (AMD EPYC).", "Together these used 65 vCPU-minutes."]}}